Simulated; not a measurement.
{"formula": "Ag6Mo10O33", "space_group": "P-1", "property": "Bader charges", "method": {"name": "r²SCAN, with Bader's analysis of the density", "program": "our DFT code", "known_error": "In our tests on over 100 crystals, our DFT code's and VASP's mean charges of an element differed by 0.01 e in the median, and by about 0.3 e at most, in perchlorates, where our DFT code's match a calculation with all the electrons."}, "notes": ["Sites are numbered by element in the order of the structure's list, and are given only where an element's atoms differ by 0.05 e or more.", "A Bader charge is not an oxidation state: in a salt it's usually smaller, and in an alloy it also counts how the atoms share the space.", "Our own script averages the atoms' charges, and gives any maximum of the density on a bond between two like atoms of a non-metal or metalloid to those atoms.", "The remaining notes are on the crystal's structure and ground state.", "r²SCAN puts Cu's and Ag's filled d levels too high, so such a compound's gap is typically 0.8 to 1.5 eV too narrow, and can close."], "structure": {"cell": {"a": 7.527, "b": 8.18, "c": 11.269, "alpha": 83.68, "beta": 77.36, "gamma": 74.75}, "sites": [["Ag", "2i", 0.1606, 0.478, 0.2098], ["Ag", "2i", 0.347, 0.0146, 0.2474], ["Ag", "2i", 0.494, 0.4472, 0.7621], ["Mo", "2i", 0.0678, 0.7647, 0.5074], ["Mo", "2i", 0.1505, 0.2041, 0.97], ["Mo", "2i", 0.182, -0.0007, 0.6842], ["Mo", "2i", 0.2904, 0.797, 0.9836], ["Mo", "2i", 0.4348, 0.2281, 0.4922], ["O", "1a", 0, 0, 0], ["O", "2i", 0.0302, 0.0115, 0.3764], ["O", "2i", 0.0373, 0.6201, 0.6264], ["O", "2i", 0.0993, 0.1713, 0.7742], ["O", "2i", 0.1054, 0.6686, 0.0218], ["O", "2i", 0.1787, 0.2122, 0.1181], ["O", "2i", 0.1778, 0.6512, 0.3814], ["O", "2i", 0.1864, 0.1756, 0.5188], ["O", "2i", 0.215, 0.8273, 0.7879], ["O", "2i", 0.2574, 0.3539, 0.8887], ["O", "2i", 0.2937, 0.8242, 0.5303], ["O", "2i", 0.327, 0.8006, 0.1301], ["O", "2i", 0.3484, 0.0065, 0.9208], ["O", "2i", 0.3915, 0.3826, 0.5917], ["O", "2i", 0.4049, 0.3306, 0.3531], ["O", "2i", 0.4432, 0.0148, 0.6216], ["O", "2i", 0.4839, 0.6509, 0.9147]], "relaxed_in": "r²SCAN", "starting_structure": "a calculated one from the Materials Project"}, "values": {"mean_charges_e": {"Ag": 0.82, "Mo": 2.77, "O": -0.99}, "charges_of_unlike_sites_e": {"O1": -1.27, "O2": -1.14, "O3": -0.85, "O4": -0.93, "O5": -1.07, "O6": -0.93, "O7": -0.86, "O8": -1.16, "O9": -0.93, "O10": -0.87, "O11": -1.17, "O12": -0.93, "O13": -1.08, "O14": -0.84, "O15": -0.89, "O16": -1.17, "O17": -0.87}, "mean_basin_volumes_Å3": {"Ag": 18.6, "Mo": 9.2, "O": 13.6}}, "ground_state": {"method": "r²SCAN", "program": "our DFT code", "energy_above_hull_meV_per_atom": 15, "magnetic_order": "none"}, "run_times": {"this_property": ["Our DFT code, r²SCAN single point with Bader charges (49 atoms, 75 k-points): 53 s on 16 vCPUs (AMD EPYC)."]}}